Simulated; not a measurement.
{"step": "Hf(CH3)* → Hf(CH2)* + H*", "face": "HfN(100)", "about": "Part of a network of reactions for the thermal atomic layer deposition of HfN on itself. The slab was cut from the crystal at rev-vdW-DF2's lattice (a = 4.529 Å), and is 6.9 Å thick, with its lowest 50% of atoms held and Hf and N outermost. In rev-vdW-DF2 it had the lowest surface energy of 6 endings with the film's own formula, of 6 low-index faces that aren't polar, each in its smallest cell. In rev-vdW-DF2's tests of this slab with Cl, CO and an adatom, a finer k-mesh than the energies' moved an energy of adsorption by up to 0.02 eV (1.1%), a wider cell (where the site was the same) by 0.01 eV (0.6%), and more held layers by 0.07 eV (3.0%), where the percentages are of those energies' mean size. Its low work function can bring the program's warning of density in the vacuum, but 7.5 Å more vacuum moved the energies of NH₃, NH₂ and Br by at most 0.001 eV (0.1% of their binding). Vibrations are taken on a rigid slab, so by the reduced mass the stretch of a bond to one of its N, other than H's, can be a quarter or more too low.", "method": "Plane-wave PAW DFT in our DFT code. rev-vdW-DF2 made the structures and vibrations, from starts that learned potentials proposed, and r²SCAN+rVV10, optB88-vdW and RPBE are single points on those structures. optB88-vdW is close kin to rev-vdW-DF2, so their agreement shows little, and RPBE has no dispersion, so it binds large fragments too weakly. A star marks what is adsorbed. Each fragment is alone in its cell on a clean face, where a film that grows is crowded and rough. Energies are electronic, with no zero-point energy unless they say so. The slab is Hf40N40, with its lowest 40 atoms held, in a cell of 1.03 nm² by 25 Å, with a dipole correction. Its k-mesh is 2×2 shifted for structures and 3×3 for energies, which are extrapolated from a Gaussian smearing of 0.2 eV. Each energy had a search for lower electronic states. rev-vdW-DF2's also tested for a magnet, and the other methods have spin only where it found one. Wavenumbers are with the slab held still, so by the reduced mass the stretch of a bond to one of its atoms is too low, by up to about half where that atom is much the lighter. Reactants and products are each at their lowest found, and apart, from runs that aren't among those timed here. Atoms count as bonded within 1.22 times the sum of their covalent radii plus 0.1 Å, and hollows of different stacking aren't told apart.", "search": "The learned potential PET-MAD began 18 scans and 40 guesses with the bonds half made, and refined the lowest, which it also tried at 24 other places. Another learned potential climbed from 32 copies of the lowest tops. DFT tried 1 of the lowest paths, and a lower one may exist. Moves between sites and conformers are taken to be faster than the step. One calculator jumped between all these structures, which is the likely cause of any warning on its trajectory's energy.", "known_errors": ["Against 15 barriers of small molecules on Ru, Rh, Ir and NiAl, derived from measurements (three are those of functionals that match molecular beams, one of them RPBE), the mean absolute error was 0.41 eV (46% of the mean size) in rev-vdW-DF2, 0.50 (55%) in r²SCAN+rVV10, 0.35 (39%) in optB88-vdW and 0.16 (18%) in RPBE. On average rev-vdW-DF2 put the 7 from the gas 0.56 eV (77%) too low, the 5 splittings on the surface 0.29 eV (31%) too low and the 3 recombinations 0.28 eV (22%) too high. In rev-vdW-DF2, 29 differences between them of over 0.2 eV (0.87 on average) were 58% off, and 86% had the right sign. So rev-vdW-DF2 missed our pass mark (0.2 eV and 25%, with differences under 50% off and 85% right in sign). RPBE met it. Trends between faces are barely tested. No measured case had a halogen, a precursor or a large ligand, or was on Mo or a silicide.", "In all 26 whole reactions that were checked against tabulated enthalpies (of metal halides, carbonyls and RuO₄), all four methods put the way from the gaseous precursor to the film too far uphill, by a mean 1.6 to 1.9 eV a molecule (47% to 57% of the mean size). Their spread doesn't show this error, and how it's shared among the steps is unknown.", "A random 162 steps were searched again on PET-MAD alone, about three times as hard and from another seed. In rev-vdW-DF2 its top was over 0.1 eV lower (about 14% of a typical barrier) in 24, and that much higher in 11. Only 10 of the lower ones were converged saddles that lead to the products, and those were at most 0.5 eV lower.", "As a test of the program alone, VASP made r²SCAN+rVV10 single points on the same structures for 1099 steps of smaller fragments without spin. Its barriers differed from our DFT code's by a mean 0.004 eV (0.6% of their mean size), and by at most 0.03."], "outcome": "The top is a saddle that was converged on DFT's forces, with a negative curvature along its mode. DFT relaxations from its two sides gave the structures before and after it. Those could stop at 0.05 eV/Å, so either may be a shelf and no true minimum.", "top_above_the_reactants_eV": {"rev-vdW-DF2": 0.56, "r²SCAN+rVV10": 0.6, "optB88-vdW": 0.59, "RPBE": 0.61, "range": "0.05 eV, 8% of their mean size (0.04 eV without RPBE)"}, "reaction_energy_eV": {"rev-vdW-DF2": -0.1, "r²SCAN+rVV10": -0.21, "optB88-vdW": -0.23, "RPBE": -0.19, "range": "0.13 eV, 71% of their mean size (0.13 eV without RPBE)", "signs": "agree"}, "rates": {"about": "By transition-state theory, at kT/h over the highest in free energy of the top and the two sides, with no tunnelling, diffusion or count of equivalent paths. Where two fragments meet, a constant is per site, and is to be multiplied by both coverages. The adsorbate's atoms vibrate harmonically on a rigid slab, with imaginary modes and those under 50 cm⁻¹ raised to that, which understates the entropy of what is loosely bound.", "°C": [200, 300, 400], "forward": {"rev-vdW-DF2_zero_point_change_to_the_top_eV": -0.13, "rev-vdW-DF2_prefactor_over_the_top_at_300_°C_per_s": "2.6e+12", "log10_rate_constant_per_s": {"rev-vdW-DF2": [7.8, 8.6, 9.2], "r²SCAN+rVV10": [7.4, 8.3, 8.9], "optB88-vdW": [7.5, 8.4, 9.0], "RPBE": [7.2, 8.1, 8.8], "range": [0.6, 0.5, 0.4], "range_without_RPBE": [0.4, 0.3, 0.3]}}, "backward": {"rev-vdW-DF2_zero_point_change_to_the_top_eV": 0.04, "rev-vdW-DF2_prefactor_over_the_top_at_300_°C_per_s": "2.0e+12", "log10_rate_constant_per_s": {"rev-vdW-DF2": [4.8, 6.1, 7.0], "r²SCAN+rVV10": [3.3, 4.9, 5.9], "optB88-vdW": [3.2, 4.8, 5.9], "RPBE": [3.4, 4.9, 6.0], "range": [1.6, 1.3, 1.1], "range_without_RPBE": [1.6, 1.3, 1.1]}}}, "in_rev-vdW-DF2": {"apart": {"Hf(CH3)*": "Hf to 4 Hf and 1 N; C to 1 Hf", "Hf(CH2)*": "Hf to 4 Hf and 1 N; C to 1 Hf", "H*": "H to 1 Hf"}, "along_the_path": {"before": {"eV_against_the_top_on_the_structures_mesh": -0.53, "parting_C2–H4_Å": 1.12, "bonded": "Hf to 4 Hf and 1 N; C to 1 Hf"}, "top": {"eV_against_the_top_on_the_structures_mesh": 0.0, "parting_C2–H4_Å": 1.46, "bonded": "Hf to 4 Hf and 1 N; C to 1 Hf"}, "after": {"eV_against_the_top_on_the_structures_mesh": -1.15, "parting_C2–H4_Å": 3.02, "bonded": "Hf to 4 Hf and 1 N; C to 1 Hf; H to 1 Hf"}}, "at_the_top": {"bonds_to_the_slab_Å": {"Hf1–N(s)": [2.09], "Hf1–Hf(s)": [3.07, 3.09, 3.15, 3.16], "C2–Hf(s)": [2.44]}, "own_bonds_Å": {"Hf1–C2": 2.11, "Hf1–H3": 2.3, "C2–H3": 1.13, "Hf1–H4": 1.92, "C2–H5": 1.1}, "bader_charge_e": -0.18, "bader_charges_e": {"Hf1": 0.83, "C2": -0.74, "H3": -0.05, "H4": -0.23, "H5": 0.01}, "work_function_eV": {"clean": 2.87, "with_it": 3.06}, "d_band_centre_of_the_bonded_atoms_when_clean_eV": 1.44, "largest_move_of_a_slab_atom_Å": 0.14, "wavenumbers_cm-1": "1130i 78 89 150 188 297 458 509 598 794 836 1311 1582 2654 2935", "structure_Å": "Hf1 0.00 0.00 2.04; C2 -1.32 -1.61 2.35; H3 -0.67 -1.84 3.25; H4 -1.90 -0.28 2.13; H5 -2.28 -2.14 2.49; Hf(s) -2.09 0.97 -0.02; Hf(s) 1.05 2.00 -0.04; Hf(s) 2.06 -1.12 -0.06; Hf(s) -1.04 -2.17 -0.01; N(s) -0.03 -0.09 -0.05"}}, "run_times": ["a search for a fragment's poses with the learned potential PET-MAD (85 atoms): 114 s on 16 vCPUs (AMD EPYC).", "a search for a step's saddles with the learned potential PET-MAD (85 atoms): 661 s on 16 vCPUs (AMD EPYC).", "rev-vdW-DF2 search for a saddle and its ends in our DFT code, with the learned potential PET-MAD choosing the steps (85 atoms): 763 s on 16 vCPUs (AMD EPYC).", "rev-vdW-DF2 relaxation of a slab in our DFT code (80 atoms): 41 s on 16 vCPUs (AMD EPYC).", "rev-vdW-DF2 single point on a slab in our DFT code, with a search for lower electronic states, 3 runs (80 to 85 atoms): 50 to 1,371 s each on 16 vCPUs (AMD EPYC, Intel Xeon).", "r²SCAN+rVV10 single point on a slab in our DFT code, with a search for lower electronic states, 2 runs (80 to 85 atoms): 185 to 342 s each on 16 vCPUs (AMD EPYC, Intel Xeon).", "optB88-vdW single point on a slab in our DFT code, with a search for lower electronic states, 2 runs (80 to 85 atoms): 68 to 78 s each on 16 vCPUs (AMD EPYC).", "RPBE single point on a slab in our DFT code, with a search for lower electronic states, 2 runs (80 to 85 atoms): 60 to 196 s each on 16 vCPUs (AMD EPYC, Intel Xeon).", "searches for saddles and their ends with a learned potential, and not DFT (85 atoms): 15 s on one shared H100.", "rev-vdW-DF2 force constants of an adsorbate by finite differences in our DFT code (85 atoms): 654 s on 16 vCPUs (Intel Xeon)."]}